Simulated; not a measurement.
{"formula": "Mg3Ru2RhSn3", "space_group": "P-62m", "property": "plasma frequency and Fermi velocity", "method": {"name": "r²SCAN", "program": "The DFT code and BoltzTraP2 26.3.1", "known_error": "In our tests on 28 metals, its plasma frequencies missed the measured ones by 13% in the median and were mostly too high, most of all in the magnets Fe and FeSn, at 1.7 and 2.6 times the measured."}, "notes": ["BoltzTraP2 interpolated the bands from 756 irreducible k-points. The sums over the Fermi surface are at 300 K, without spin–orbit coupling. The plasma frequency is Drude's, unscreened. All electrons are taken to have one mean free path λ, which isn't calculated. Correlations that make electrons heavier are left out."], "structure": {"cell": {"a": 7.465, "c": 3.258}, "sites": [["Mg", "3f", 0.2728, 0, 0], ["Ru", "2c", "1/3", "2/3", 0], ["Rh", "1b", 0, 0, 0.5], ["Sn", "3g", 0.6202, 0, 0.5]], "relaxed_in": "r²SCAN", "starting_structure": "a calculated one from the Alexandria database"}, "values": {"plasma_frequency_eV": 3.57, "rms_fermi_velocity_1e5_m_per_s": 4.37, "resistivity_times_mean_free_path_1e-16_ohm_m2": 17.8, "lowest_plasma_frequency_eV": 3.09, "highest_plasma_frequency_eV": 3.79, "resistivity_times_mean_free_path_along_best_axis_1e-16_ohm_m2": 16.2, "resistivity_times_mean_free_path_along_worst_axis_1e-16_ohm_m2": 22.5}, "ground_state": {"method": "r²SCAN", "program": "dft", "energy_above_hull_meV_per_atom": 105, "magnetic_order": "none"}, "notes_on_the_results": {"notes": ["The plasma frequency is 3.79 eV in the ab plane and 3.09 along c, with a root mean square of 3.57. On their own k-mesh, these sums have 0.45 states per eV and atom at the Fermi level.", "The resistivity times λ is 16.2 × 10⁻¹⁶ Ω m² in the ab plane and 22.5 along c, with a harmonic mean of 17.8."]}, "run_times": {"this_property": ["r²SCAN single point with band energies, 2 runs (9 atoms, 324 k-points): 24 s (bands at 64 k-points) and 32 s (bands at 132 k-points) on 4 vCPUs (AMD EPYC).", "r²SCAN single point with band energies, 5 runs (9 atoms, 324 k-points): from 19 s to 25 s (both of those: bands at 320 k-points) on 16 vCPUs (AMD EPYC), summing to 1.8 min.", "BoltzTraP2, band interpolation and Boltzmann transport, 4 runs (9 atoms, 6 bands): from 5 s (64 irreducible k-points) to 9 s (756 irreducible k-points) on 4 vCPUs (AMD EPYC), summing to 25 s.", "Together these used 35 vCPU-minutes."]}}